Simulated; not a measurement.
{"fragment": "SiH2I", "formula": "SiH2I", "covered_by": "Ni*, 24 in the cell, or 22.9 a nm²", "face": "δ-Ni₂Si(100)", "about": "Part of a network of reactions for the thermal atomic layer deposition of Ni2Si on itself. The slab was cut from the crystal at rev-vdW-DF2's lattice (a = 5.016, b = 3.715, c = 7.040 Å), and is 6.9 Å thick, with its lowest 44% of atoms held and Ni outermost. In rev-vdW-DF2 it had the lowest surface energy, by only 1 to 3%, of 57 endings of 9 low-index faces that aren't polar, each in its smallest cell, at chemical potentials midway between those of the film's equilibria with its two neighbouring solids. In rev-vdW-DF2's tests of this slab with Cl, CO and an adatom, a finer k-mesh than the energies' moved an energy of adsorption by up to 0.007 eV (0.5%), a wider cell (where the site was the same) by 0.009 eV (0.7%), and more held layers by 0.07 eV (5.0%), where the percentages are of those energies' mean size. The film is taken to be this form of the crystal, though it may grow in another, or be amorphous.", "method": "Plane-wave PAW DFT in our DFT code. rev-vdW-DF2 made the structures and vibrations, from starts that learned potentials proposed, and r²SCAN+rVV10, optB88-vdW and RPBE are single points on those structures. optB88-vdW is close kin to rev-vdW-DF2, so their agreement shows little. RPBE has no dispersion, so it binds large fragments too weakly, to the slab and to each other. A star marks what is adsorbed. Energies are electronic, with no zero-point energy unless they say so. PET-MAD ran with D3 dispersion. The slab is Ni48Si24, with its lowest 32 atoms held, in a cell of 1.05 nm² by 25 Å, with a dipole correction. Its k-mesh is 2×2 shifted for structures and 3×3 for energies, which are extrapolated from a Gaussian smearing of 0.2 eV. Each energy had a search for lower electronic states. rev-vdW-DF2's also tested for a magnet, and the other methods have spin only where it found one. In a bond or a structure the slab's atoms are marked (s) and the layer's (l), and z is from the slab's highest atom under the layer alone. Atoms count as bonded within 1.22 times the sum of their covalent radii plus 0.1 Å, and hollows of different stacking aren't told apart. Wavenumbers are with the slab held still, so by the reduced mass the stretch of a bond to one of its atoms is too low, by up to about half where that atom is much the lighter. The layer is held still too, so the stretch of a heavy atom's bond to one of its light atoms can be several times too low. The layer serves as the surface. Its atoms stay near their places in the lowest arrangement found in which all touch the slab, and none of the slab's moves by over about 1.8 Å. Each energy is taken against that layer alone. Whatever the equation names is added to the whole layer. Whether such a layer would form, or last at a process's temperature, isn't tested here.", "the_layer_alone_in_rev-vdW-DF2": {"copies_by_their_bonds": {"Ni to 1 Ni": 8, "Ni to 3 Ni and 2 Si": 4, "Ni to 3 Ni": 4, "Ni to 1 Ni and 1 Si": 4, "Ni to 4 Ni and 1 Si": 4}, "contacts_of_bonding_length_between_copies": {"Ni–Ni": 72}}, "known_errors": ["Against 9 binding energies of H, O and small molecules on Ru, Rh and Ir, derived from measurements, the mean absolute error was 0.33 eV (29% of the mean size) in rev-vdW-DF2, 0.49 (43%) in r²SCAN+rVV10, 0.33 (29%) in optB88-vdW and 0.29 (25%) in RPBE. In rev-vdW-DF2, all of them were too strong. RPBE's error is mostly that of NH₃ and two alkanes, which it binds too weakly or not at all. In rev-vdW-DF2, 7 differences between them of over 0.2 eV (0.61 on average) were 25% off, and 100% had the right sign. So rev-vdW-DF2 missed our pass mark (0.2 eV and 25%, with differences under 50% off and 85% right in sign). Trends between faces are barely tested. No measured case had a halogen, a precursor or a large ligand, or was on Mo or a compound.", "That check is of clean faces. Among spectators only two values were checked, water's binding among O on Ru and CO's barrier to burning among O on Rh (with 0.44 of a layer, against the measured 0.5), and the mean absolute error was 0.18 eV (20% of the mean size) in rev-vdW-DF2, 0.33 (37%) in r²SCAN+rVV10, 0.18 (21%) in optB88-vdW and 0.27 (30%) in RPBE. These are too few for a pass.", "A lower arrangement may exist. A fragment that is no step's reactant has seldom had such a start.", "Of 161 random states and tops on covered faces, a search twice as long from another seed found one lower by over 0.1 eV for 29 (18%), by 1.12 eV at most, and only a higher one for 25. It found one for 1 of the 2 that had none.", "In 14 random cases with no spin in the narrower cells, VASP's r²SCAN+rVV10 gave the saddles' heights over their two ends within 0.008 eV of this program's on average (1.0% of their mean size), and 0.04 eV at worst."], "search": "The learned potential PET-MAD relaxed 40 starts, and then 16 changes to the lowest. Another learned potential relaxed the lowest again, with more starts. DFT relaxed 3 of the proposed structures.", "reaction": "SiH4(g) + HI(g) → SiH2I* + 1.5 H2(g)", "its_energy_eV": {"covered": {"rev-vdW-DF2": -3.29, "r²SCAN+rVV10": -3.43, "optB88-vdW": -3.21, "RPBE": -2.27, "range": "1.16 eV, 38% of their mean size (0.22 eV without RPBE)", "signs": "agree"}}, "in_rev-vdW-DF2": {"bonded": "Si to 2 Ni; H to 1 Ni; I to 2 Ni", "bonds_to_the_slab_Å": {"Si1–Ni(l)": [2.16, 2.21], "H3–Ni(l)": [1.61], "I4–Ni(l)": [2.56, 2.58]}, "own_bonds_Å": {"Si1–H2": 1.5, "Si1–H3": 1.67, "Si1–I4": 2.71}, "bader_charge_e": 0.21, "bader_charges_e": {"Si1": 1.58, "H2": -0.62, "H3": -0.49, "I4": -0.27}, "work_function_eV": {"the_layer_alone": 4.95, "with_it": 4.69}, "moment_of_the_cell_μB": {"the_layer_alone": 10.81, "with_it": 9.01}, "wavenumbers_cm-1": "45 54 104 176 206 332 403 556 621 1127 1531 2099", "structure_Å": "Si1 0.00 0.00 3.72; H2 0.69 0.13 5.04; H3 -0.85 -1.41 3.99; I4 -1.99 1.72 4.35; Ni(l) 0.95 0.15 1.79; Ni(l) -0.71 -1.62 2.39; Ni(l) -1.75 2.71 1.98; Ni(l) -3.40 0.95 2.35"}, "notes": ["So that value says nothing of the layer's effect, and isn't given."], "doubts": ["Some of these results are doubtful; see the notes after them."], "notes_on_the_results": {"doubts": ["SiH2I* has a moment in r²SCAN+rVV10 that differs from rev-vdW-DF2's by over 2 μB, so that energy may include the slab's own magnetism.", "In rev-vdW-DF2 2 of 3 starts of SiH2I* didn't stay as they were. The lowest of those became SiH2* + I*, 0.69 eV below the given state, which may be short-lived.", "The layer alone has a moment in r²SCAN+rVV10 that differs from rev-vdW-DF2's by over 2 μB, so that energy may include the slab's own magnetism."]}, "run_times": ["a search for a fragment's layers with the learned potential PET-MAD (97 atoms): 2,556 s on 16 vCPUs (AMD EPYC).", "anneals by molecular dynamics, and relaxations with a learned potential, and not DFT (96 atoms): 114 s on one shared H100.", "relaxations with a learned potential, and not DFT, 2 runs (96 to 100 atoms): 1 to 23 s each on one shared H100.", "rev-vdW-DF2 relaxation of a slab in our DFT code, 7 runs (96 to 100 atoms): 242 to 643 s each on 16 vCPUs (AMD EPYC, Intel Xeon).", "rev-vdW-DF2 single point on a slab in our DFT code, with a search for lower electronic states, 4 runs (96 to 100 atoms): 244 to 910 s each on 16 vCPUs (AMD EPYC, Intel Xeon).", "a search for a fragment's poses with the learned potential PET-MAD (100 atoms): 286 s on 16 vCPUs (Intel Xeon).", "r²SCAN+rVV10 single point on a slab in our DFT code, with a search for lower electronic states, 2 runs (96 to 100 atoms): 1,189 to 1,243 s each on 16 vCPUs (AMD EPYC, Intel Xeon).", "optB88-vdW single point on a slab in our DFT code, with a search for lower electronic states, 2 runs (96 to 100 atoms): 306 to 943 s each on 16 vCPUs (AMD EPYC, Intel Xeon).", "RPBE single point on a slab in our DFT code, with a search for lower electronic states, 2 runs (96 to 100 atoms): 274 to 567 s each on 16 vCPUs (AMD EPYC, Intel Xeon).", "rev-vdW-DF2 force constants of an adsorbate by finite differences in our DFT code (100 atoms): 727 s on 16 vCPUs (AMD EPYC)."]}